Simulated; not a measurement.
{"formula": "Ba5Bi3", "space_group": "P6_3/mcm", "property": "surface energy and band edges", "of": {"face": "(1 0 -1 1)", "termination": "Bi, with half a plane of Ba at 0.80 Å and Ba at 1.80 Å beneath it as cut"}, "method": {"name": "r²SCAN+rVV10 on a slab, with HSE06 for the band edges that are marked so", "program": "dft", "known_error": "Magnets with a gap are untested, and on ten faces of other crystals ionisation energies were on average 0.8 eV too low in r²SCAN and 0.4 eV off in HSE06, and up to 1.7 and 1.1 too low."}, "notes": ["The slab was started in the crystal's magnetic order, and no other was tried at the face.", "The band edges given are the crystal's own.", "The surface stress is rough: in our test on one face of a metal, it went from 0.8 to 1.9 N/m with the mesh and the thickness.", "The cut isn't flat, but goes round some atoms.", "The cut breaks 16.6 Ba–Bi (3.62 to 4.16 Å) and 10.0 Ba–Ba (3.92 to 4.33 Å) bonds per nm², for the two new faces together.", "The slab's atoms weren't shaken in DFT, so any distortion that orders the orbitals at the face may have been missed. In our tests with a U on six faces whose ions have a choice of orbitals, shaking lowered two surface energies, by 12 and 23%.", "The slab is bare and stoichiometric. A learned potential (PET-OMat) chose its cut and starting positions, from which r²SCAN+rVV10 relaxed it, with its middle held. A reconstruction may have been missed.", "The remaining notes are on the crystal's structure and ground state.", "Without spin–orbit coupling, the gap in r²SCAN+rVV10 of a compound of Pb, Bi or Po can be far wider than the real one, as it is in PbTe and Bi₂Te₃.", "With spin–orbit coupling a gap in r²SCAN+rVV10 is usually too narrow, so it needn't be nearer the real one than the gap without.", "r²SCAN+rVV10 can choose the wrong magnetic order, or give one to a crystal that really has none."], "caution": "Some of these results are doubtful; see the notes after them.", "structure": {"cell": {"a": 10.195, "c": 7.842}, "sites": [["Ba", "4d", "1/3", "2/3", 0], ["Ba", "6g", 0.2544, 0, 0.25], ["Bi", "6g", 0.6092, 0, 0.25]], "relaxed_in": "r²SCAN+rVV10", "starting_structure": "a calculated one from the Materials Project", "slab": {"atoms": 48, "thickness_A": 17.6, "surface_cell": {"a": 10.19, "b": 12.86, "gamma": 66.7}}}, "values": {"surface_energy_J_per_m2": 0.65, "ionisation_energy_eV": 3.16, "electron_affinity_eV": 3.01, "ionisation_energy_hse06_eV": 3.12, "electron_affinity_hse06_eV": 2.97, "work_function_eV": 2.67, "gap_at_face_eV": 0.0, "tensile_surface_stress_averaged_over_directions_N_per_m": 0.0, "outer_atoms_move_out_from_slab_middle_A": {"Bi": -0.82}}, "ground_state": {"method": "r²SCAN+rVV10", "program": "dft", "energy_above_hull_meV_per_atom": 0, "magnetic_order": "ferromagnetic", "kind_of_order_is_decided_in_this_method": false}, "notes_on_the_results": {"notes": ["Relaxing moves Bi atoms by up to 1.2 Å, so the values are of a face that has rearranged, and may no longer end as it was cut.", "The slab has no gap. That may be because its faces have states of their own, but also because its d or f electrons have filled other orbitals than in the crystal, so all its values are doubtful.", "In the slab's middle the Fermi level lies 0.3 eV above the crystal's gap. In a thick crystal, charge would pass between the face and the inside and bend the bands, so the ionisation energy and the affinity may be too high by about as much.", "HSE06 was run on a mesh that is coarse for a slab with no gap, so its band edges are less sure.", "The values leave out spin–orbit coupling, which takes the crystal's gap from 0.16 to 0.00 eV, and can move both band edges. If it inverts the bands, the real face may have states that cross the gap.", "Another cut of this face gives 0.6 J/m².", "The remaining notes are on the crystal's structure and ground state.", "The magnetic order is undecided, since a rougher run with opposed spins, which are slight within the atomic spheres, ended near or below parallel spins and wasn't followed up."]}, "run_times": {"this_property": ["The learned potential PET-OMat, first guess at the structure, which DFT may not use (16 atoms): 7 s on 4 vCPUs (Intel Xeon).", "The learned potential PET-OMat, screening and relaxations of candidate slabs, 3 runs (at most 96 atoms): from 52 s (1 face) to 5.8 min (12 faces) on 16 vCPUs, summing to 8.1 min.", "r²SCAN+rVV10 single point, 24 runs (spin-polarised): from 12 s (16 atoms, 45 k-points) to 5.7 min (96 atoms, 6 k-points, cell with vacuum) on 16 vCPUs (AMD EPYC), summing to 55 min.", "r²SCAN+rVV10 single point, 2 runs (24 k-points, spin-polarised, cell with vacuum): 3.9 min (64 atoms) and 19 min (96 atoms) on 32 vCPUs.", "r²SCAN+rVV10 relaxation in a fixed cell, 14 runs (spin-polarised, cell with vacuum): from 42 s (32 atoms, 9 k-points, 5 steps) to 9.3 min (64 atoms, 6 k-points, 7 steps) on 16 vCPUs, summing to 45 min.", "HSE06 single point with band energies, 3 runs (16 atoms, 12 k-points, spin-polarised): from 62 s to 65 s (both of those: bands at 3 k-points) on 16 vCPUs (AMD EPYC), summing to 3.2 min.", "r²SCAN+rVV10 single point with band energies (16 atoms, 12 k-points, bands at 1 k-point, spin-polarised): 16 s on 4 vCPUs (AMD EPYC).", "r²SCAN+rVV10 single point with band energies (16 atoms, 36 k-points, bands at 1 k-point, spin-polarised): 15 s on 16 vCPUs (AMD EPYC).", "HSE06 single point, 3 runs (32 atoms, 4 k-points, spin-polarised, cell with vacuum): 36 to 40 min each on 32 vCPUs (AMD EPYC), summing to 1.9 h.", "HSE06 single point, unfinished (32 atoms, 6 k-points, spin-polarised, cell with vacuum): 5.0 h on 16 vCPUs (AMD EPYC).", "Together these used 184 vCPU-hours.", "These runs were for 6 cuts of its faces together."]}}